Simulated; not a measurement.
{"film": "amorphous In–Ga–Zn oxide (In:Ga:Zn = 2:1:1)", "defect": "an oxygen vacancy", "series": "Oxygen vacancies in amorphous In–Ga–Zn oxide (In:Ga:Zn = 2:1:1), from site to site", "method": "Plane-wave PAW DFT in our DFT code, at the one k-point (¼, ¼, ¼) and at the film's own fixed lattice. r²SCAN found the structures, with the middle of a smooth cutoff at 330 eV in the searches and then at 540 eV. HSE06, DD-PBE0 and HISS are single points at those structures, at 510 eV. DD-PBE0 has 1/ε∞ = 0.267 of exact exchange, by the film's calculated ε∞, and HISS is a double range-separated hybrid. An even number of electrons was relaxed without spin, and then tested for a lower magnetic state in r²SCAN, but in the hybrids only at saddles with a narrow gap. \"HSE06, relaxed\" is no single point, but has each structure converged again in HSE06. At each charge DFT relaxed starting structures about the site, and for a full shell that stayed there a learned potential proposed more. The lowest form at the site was taken, which needn't be the lowest in the cell. Where hops were searched, it then settled, step by step, into any lower minimum that it reaches with its electrons kept, either over less than 0.2 eV or, if that minimum is no hop away, by a way no higher than its lowest hop. Values are for the settled form unless they say otherwise. A vacancy lies at that O site of the perfect film which is left over when all O are matched to those by the least movement, so it can move while trapped electrons stay on some of the same metals. An ionised one often settles at another site, and its main level then includes that move. Annealing, which wasn't done, would let an ionised one find lower sites and the glass close up further about it, and so raise its levels. A formation energy has the Fermi level at the conduction edge, counts O from ½O₂ and H from ½H₂ at rest, and has Kumagai and Oba's correction for a charge's images. A level (q/q′) is the Fermi level at which those charges tie. Levels are counted from the same method's conduction edge in the perfect cell, with its atoms at rest, so a negative one is in the gap and a positive one in the band. That edge is at Γ, from a 2×2×2 mesh. Electrons that spread over more than a quarter of the atoms are the band's, and give no value. Atoms' shares and charges, lengths and harmonic wavenumbers are r²SCAN's. A free energy adds the ideal gas and three modes for each atom that comes or goes, and no other change in the film's vibrations or edges. To see whether the glass itself had relaxed, each full shell's form was undone, with any missing O put back in the best of up to 25 holes. A form one hop away wasn't, and may include such a gain. It's the end of one of the lowest few hops, and others may end lower. In, Ga and Zn count as bonded to O within 2.65, 2.35 and 2.5 Å, and to H within 2.45, 2.2 and 2.25. A bond to O is broken or made if it passes that by 0.15 Å on both sides. Coordinates are in Å from the O, the vacant site, the H or the middle of two H.", "film's_making": "The film is modelled by 8 cubic, periodic and stoichiometric cells of 171 atoms, with no surface and no hydrogen of their own. A learned potential cooled each from a melt, at 10 K/ps from 1,900 to 700 K, at no pressure. r²SCAN relaxed the cells to zero pressure, though a cube keeps a shear stress of about 1 GPa, and aged them: it put a vacancy (neutral, and +2) or a proton at each O, or a hydride beside each metal atom, relaxed, undid that and relaxed again, and kept any form that was over 0.04 eV lower with no O–O or metal–metal bond. A wider search can still find lower ones. A sputtered or ALD film isn't made so, and its structure may differ.", "known_errors": "At 34 sites r²SCAN's search was repeated with twice the effort and another seed. Of their 60 forms, 49 kept their energy within 0.05 eV. Seven came out lower, by up to 0.4 eV (about 30% of r²SCAN's gap), and four higher, by up to 0.75. Forms in five compositions were relaxed again in cells eight times as large, in r²SCAN at the lower cutoff and with no new search. Some bare vacancies then gave their electrons to the band, and fell by 0.4 to 1.5 eV (30% of r²SCAN's gap or more), so the small cell can hold forms that a film wouldn't. They were all three neutral ones whose filled level lay within 0.3 eV of the conduction edge, three of 13 from there to 0.7, and seven of nine at +1 within 0.6, but none of 13 deeper forms. With electrons kept at the defect, 39 levels moved by 0.05 eV (root mean square; 4% of that gap), and 81 formation energies by 0.06, but 20 others, in which more than five atoms move over 0.5 Å, by 0.18 (15%). At the same structures, 16 r²SCAN levels differed in VASP by 0.04 eV, and 40 formation energies by 0.07 (root mean squares; 3 and 5% of the gap). From each method's conduction edge, 29 levels lay on average 0.57 eV higher in r²SCAN than in the RPA with G₀W₀'s edge, and 0.40 higher in HSE06 (19 and 14% of G₀W₀'s gap). DD-PBE0's and HISS's differed from the RPA's by 2 and 5% of it (root mean squares), though their gaps are 17% wider. Where the ionised vacancy barely stays at its site, how far it settles depends on the search. ", "lab_check": "We found no measured thermodynamic level or formation energy of this defect in an amorphous film, so those and their trends with composition are unchecked. In crystalline ZnO, each method makes the vacancy deep, with no stable +1 charge, as is observed. Its filled level's depth there was 32% (1.0 eV) less than its absorption peak's energy in HSE06, which misses our bar of 0.8 eV, and 9 to 11% less in DD-PBE0 and HISS. With no bar set, 53 neutral vacancies' filled levels in amorphous InGaZnO₄ were compared with the mean optical depths of states in two sorts of transistor, which were put down to vacancies only by comparison with DFT. On average HSE06's were 17 and 31% too shallow, DD-PBE0's 36 and 13% too deep, and HISS's within 15%. HSE06's gap of amorphous InGaZnO₄ is 21% under measured ones, and DD-PBE0's and HISS's are 8 to 9% over.", "cell": {"atoms": "In36 Ga18 Zn18 O99", "side_Å": 13.0, "film's_density_g/cm³": 6.1}, "site": "cell 6, site 140 (InGaZn), an O that was chosen at random, apart from its cell's others", "that_O_in_the_perfect_film": {"its_metals_(and_how_many_O_each_has)": "Ga at 1.80 Å (4 O), Zn at 2.07 Å (5 O), In at 2.12 Å (5 O)", "Bader_charge_e": -1.29, "electron's_potential_energy_over_the_mean_at_O_eV": 0.2, "atoms_within_3.5_Å_xyz": "O 0.00 0.00 0.00; Ga 1.04 0.41 -1.41; Zn -2.02 0.14 -0.42; In 1.13 0.11 1.79; O -2.02 -1.72 -1.03; O -0.52 0.75 2.89; O 0.65 -0.82 -2.85; O 2.59 1.34 0.90; O 0.86 2.16 -1.98; O -2.88 0.71 1.29; O -2.21 2.06 -1.15; O 2.85 0.00 -1.69; Ga -1.38 -3.07 0.06; O 1.99 -1.65 2.31; O -0.23 -3.16 1.48"}, "cell's_gap_eV": {"r²SCAN": 1.04, "HSE06": 2.12, "DD-PBE0": 2.97, "HISS": 3.05, "HSE06, relaxed": 2.19}, "calculated_static_permittivity_in_the_correction": 13.8, "charges": [{"charge": "+2", "starting_structures": "22, of which 22 went to another place or bonding", "has_settled_at_another_O_site": {"its_metals_(and_how_many_O_each_has)": "Zn at 1.84 Å (3 O), In at 2.10 Å (5 O), In at 2.16 Å (6 O)", "Bader_charge_e": -1.28, "electron's_potential_energy_over_the_mean_at_O_eV": 0.18}, "from_the_chosen_site_Å": 3.05, "film's_change": {"furthest_move": "O by 2.10 Å", "move_over_0.5_Å": "3 O, 2 Zn and 1 In", "bonds_broken": "3 In–O and 1 Zn–O", "bonds_made": "2 In–O, 1 Ga–O and 2 Zn–O"}, "atoms_within_3.5_Å_xyz": "O -2.03 -0.20 -0.49; In 2.04 -0.71 -1.16; In -1.67 -1.43 1.14; O 0.22 -1.38 -2.04; Zn -1.97 1.75 -0.08; Ga -1.47 -0.71 -2.19; O 1.77 0.97 -2.36; O -0.66 -0.66 2.97; O -0.43 -2.95 1.22; O -1.73 2.11 1.83; O 1.20 1.81 2.52; O 2.22 -2.48 -0.06; Ga 1.03 0.13 3.23; O 2.17 -1.01 2.41", "formation_energy_eV": {"r²SCAN": 2.97, "HSE06": 3.11, "DD-PBE0": 3.86, "HISS": 4.12, "HSE06, relaxed": 3.21}, "of_which_the_images'_correction_in_r²SCAN_eV": 0.25, "formation_energy_at_the_chosen_site,_before_it_settles_eV": {"r²SCAN": 3.48, "HSE06": 3.82, "DD-PBE0": 4.61, "HISS": 5.17, "HSE06, relaxed": 3.9}}, {"charge": "+1", "starting_structures": "3, of which 1 gave electrons to the conduction band", "trapped_electrons": {"of_the_highest_filled_level": "Ga with 4 O has 29% (and gains 0.43 e), In with 4 O has 10% (and gains 0.19 e)", "closest_of_those_metals": "Ga–In at 3.15 Å, against 3.21 in the perfect film"}, "film's_change": {"furthest_move": "O by 0.51 Å", "move_over_0.5_Å": "1 O", "bonds_made": "1 Ga–O"}, "trapped_electrons'_Kohn–Sham_level_eV": {"r²SCAN": -0.55, "HSE06": -1.03, "DD-PBE0": -1.8, "HISS": -1.57, "HSE06, relaxed": -1.1}, "formation_energy_eV": {"r²SCAN": 3.85, "HSE06": 3.94, "DD-PBE0": 4.35, "HISS": 4.74, "HSE06, relaxed": 3.99}, "of_which_the_images'_correction_in_r²SCAN_eV": 0.12}, {"charge": "0", "starting_structures": "23, of which 6 gave electrons to the conduction band", "trapped_electrons": {"of_the_highest_filled_level": "Ga with 3 O has 24% (and gains 0.75 e), In with 3 O has 15% (and gains 0.46 e)", "closest_of_those_metals": "Ga–In at 2.69 Å, against 3.21 in the perfect film"}, "film's_change": {"furthest_move": "In by 0.97 Å", "move_over_0.5_Å": "1 In and 1 O", "bonds_broken": "2 In–O", "bonds_made": "1 In–O"}, "atoms_within_3.5_Å_xyz": "Ga 0.93 0.38 -1.12; In 1.13 0.09 1.54; Zn -2.49 0.17 -0.52; O -2.03 -1.65 -0.95; O 0.60 -0.79 -2.68; O 0.77 2.10 -1.85; O -0.46 0.71 2.81; O 2.78 0.16 -1.57; O -2.86 0.74 1.30; O -2.26 2.06 -1.15; O 2.80 1.42 1.18; Ga -1.41 -3.07 0.07; O 1.97 -1.61 2.31; O -0.25 -3.14 1.49", "trapped_electrons'_Kohn–Sham_level_eV": {"r²SCAN": -0.9, "HSE06": -1.53, "DD-PBE0": -2.33, "HISS": -2.14, "HSE06, relaxed": -1.61}, "formation_energy_eV": {"r²SCAN": 3.34, "HSE06": 3.16, "DD-PBE0": 3.19, "HISS": 3.52, "HSE06, relaxed": 3.16}}], "level_(+2/0)_from_the_conduction_edge_eV": {"r²SCAN": 0.19, "HSE06": 0.03, "DD-PBE0": -0.34, "HISS": -0.3, "HSE06, relaxed": -0.02}, "stable_charge_at_the_conduction_edge,_before_any_hop": {"r²SCAN": "+2", "HSE06": "+2", "DD-PBE0": "0", "HISS": "0", "HSE06, relaxed": "0"}, "those_methods_agree_on_it": false, "levels_with_every_charge_at_the_chosen_site_eV": {"(+2/0)": {"r²SCAN": -0.07, "HSE06": -0.33, "DD-PBE0": -0.71, "HISS": -0.82, "HSE06, relaxed": -0.37}, "(+2/+1)": {"r²SCAN": 0.36, "HSE06": 0.12, "DD-PBE0": -0.27, "HISS": -0.43, "HSE06, relaxed": 0.09}, "(+1/0)": {"r²SCAN": -0.51, "HSE06": -0.78, "DD-PBE0": -1.15, "HISS": -1.21, "HSE06, relaxed": -0.83}}, "correlation_energy_U_there,_the_second_electron's_level_less_the_first's_eV": {"r²SCAN": -0.87, "HSE06": -0.9, "DD-PBE0": -0.89, "HISS": -0.78, "HSE06, relaxed": -0.92}, "notes": ["At charge +1, in r²SCAN, the highest filled level lies over the conduction edge or within 0.6 eV of it, so in a larger cell the band may take its electrons."], "note_on_the_runs": "A run of rough relaxations has up to four, with the time of all and the steps of the longest.", "run_times": ["rough r²SCAN relaxations of a search, in our DFT code, 31 runs (170 to 171 atoms): 40 to 746 s each on 8 vCPUs (AMD EPYC, Intel Xeon).", "relaxations with a learned potential, and not DFT (170 atoms): 6 s on one shared H100.", "r²SCAN relaxation and single point, in our DFT code, 7 runs (170 to 171 atoms): 206 to 718 s each on 8 vCPUs (AMD EPYC, Intel Xeon).", "single points in HSE06, DD-PBE0, HISS, with the search for lower states, in our DFT code, 4 runs (170 to 171 atoms): 38 to 42 s each on one H200.", "HSE06 relaxation and single point, in our DFT code, 4 runs (170 to 171 atoms): 21 to 22 s each on one H200.", "rough r²SCAN relaxations of a search, in our DFT code (170 atoms): 435 s on 4 vCPUs (AMD EPYC).", "single points in HSE06, DD-PBE0, HISS, with the search for lower states, in our DFT code (170 atoms): 100 s on one H100.", "HSE06 relaxation and single point, in our DFT code (170 atoms): 49 s on one H100.", "the molecule O₂ in each method, in our DFT code (2 atoms): 291 s on 8 vCPUs (AMD EPYC).", "r²SCAN force constants by finite differences, in our DFT code (171 atoms): 246 s on 8 vCPUs (AMD EPYC).", "single points in r²SCAN, HSE06, DD-PBE0, HISS, with the search for lower states, in our DFT code (171 atoms): 135 s on one H200.", "single points in HSE06, with the search for lower states, in our DFT code (171 atoms): 36 s on one H200."]}